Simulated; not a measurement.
{"formula": "C", "space_group": "Fd-3m", "property": "a dopant's or impurity's charge states, levels and formation energy", "of": {"defect": "interstitial P"}, "series": ["Guests between the atoms in C (Fd-3m)", "P between the atoms in different crystals"], "results": {"r²SCAN": {"method": {"name": "r²SCAN supercell at one k-point, searched from several starting structures in PBEsol, with more supplied afterwards, corrected for its size, and set against HSE06's band edges, with the energies of the states that are stable or nearly so from a larger supercell of 280 atoms", "program": "VASP 6.6.1 for the supercells and the alignment of the band edges, and our DFT code for the host's permittivities, gap in HSE06 and competing phases, with our own scripts for the search, the relaxations and the size correction", "known_error": "As it's run here, against 10 measured levels of interstitials (all in Si or Ge), this method was 0.08 eV off on average, or 7% of the gap (18% at worst), where guessing mid-gap is 27% off. Any that it didn't find in the gap (2) count as at its edge. That passed our mark. The tests of the method as it's run here weren't blind: the calculation, and our rules for which values count, were refined after results on those cases had been seen, though nothing was fitted to them. Formation energies were checked only for 8 interstitial 3d metals in Si, and were 0.43 eV (16%) from measured ones on average, and mostly too low.", "formation_energies": "They are VASP's, all raised by 0.03 eV, which is our DFT code's difference from it on single points at a charge of 0, each with its own elements. That is because VASP's PAW files here are lighter."}, "values": {"host_band_gap_in_HSE06_eV": 5.3, "stable_charges": [1, 0, -1], "further_charges_may_be_stable": true, "transition_levels": [{"charges": "+1/0", "above_valence_band_eV": 1.22, "below_conduction_band_eV": 4.08}, {"charges": "0/-1", "above_valence_band_eV": 3.63, "below_conduction_band_eV": 1.67}], "formation_energy_with_fermi_level_at_valence_band_top_eV": {"+1": 12.59, "0": 13.81, "-1": 17.45}, "formation_energy_with_fermi_level_in_mid_gap_eV": 13.81, "growth_for_these_energies": {"favours_the_defect": "most", "chemical_potentials_from_elements_at_0_K_eV": {"P": 0.0}, "in_equilibrium_with": ["elemental P"]}, "unpaired_electrons": {"+1": 0, "0": 1, "-1": 0}}, "bader_charges": {"method": "Bader's partition of r²SCAN's density in our DFT code, on VASP's structures and spins, in units of e. They are usually much smaller than formal charges.", "by_the_cell's_charge": {"+2": {"guest": 3.08, "nearest_neighbours": [{"element": "C", "count": 4, "mean_charge": -0.75, "in_the_perfect_crystal": 0.0}]}, "+1": {"guest": 3.15, "nearest_neighbours": [{"element": "C", "count": 5, "mean_charge": -0.6, "in_the_perfect_crystal": 0.0}]}, "0": {"guest": 3.11, "nearest_neighbours": [{"element": "C", "count": 5, "mean_charge": -0.62, "in_the_perfect_crystal": 0.0}]}, "−1": {"guest": 2.82, "nearest_neighbours": [{"element": "C", "count": 6, "mean_charge": -0.48, "in_the_perfect_crystal": 0.0}]}}}, "second_code": {"method": "Our DFT code repeated the stable states in r²SCAN as single points on VASP's structures and spins, with its own PAW files and its own energies of the elements. It then searched each for a lower electronic state, with the spin free and the atoms held. The structures, the band edges, any change in a larger supercell and any hydrogen-like estimate are taken from the first calculation, so those aren't checked.", "levels_above_valence_band": {"(+1/0)": {"VASP_eV": 1.22, "dft_eV": 1.25, "difference_as_percent_of_the_gap": 0.6}, "(0/−1)": {"VASP_eV": 3.63, "dft_eV": 3.55, "difference_as_percent_of_the_gap": -1.6}}, "formation_energy_from_the_elements_in_mid_gap": {"VASP_eV": 13.79, "dft_eV": 13.81, "difference_as_percent": 0.2}, "search_by_charge": {"+2": "It found no state more than 0.05 eV lower.", "+1": "It found no state more than 0.05 eV lower.", "0": "It found no state more than 0.05 eV lower.", "−1": "It found no state more than 0.05 eV lower."}}, "g0w0": {"method": "Our DFT code ran G₀W₀ from r²SCAN, without spin–orbit coupling, on the host's own cell, with a k-mesh of 6×6×6, and on the defect's closed shells, with the supercell's 128 sites and one k-point. A closed shell's quasiparticle gives the level with the atoms held, and our own code corrects that for the cell's size, taking its charge as a point. VASP's energy of the relaxation that follows is added where an electron leaves, and subtracted where one arrives. A level that takes several electrons at once is the mean of its steps. These levels weren't converged in the cell's size or checked against measurements, and a d or f level can depend strongly on the functional from which G₀W₀ starts.", "host's_gap_eV": 5.78, "levels": {"(+1/0)": {"r²SCAN's_level_as_percent_of_HSE06's_gap": 23, "G₀W₀'s_level_above_its_valence_band_eV": 1.45, "as_percent_of_its_gap": 25, "steps": [{"from_charge": 1, "to_charge": 0, "G₀W₀'s_level_with_the_atoms_held_eV": 1.74, "r²SCAN's_relaxation_energy_eV": 0.15, "change_in_a_larger_supercell_eV": -0.15}]}, "(0/−1)": {"r²SCAN's_level_as_percent_of_HSE06's_gap": 69, "G₀W₀'s_level_above_its_valence_band_eV": 3.76, "as_percent_of_its_gap": 65, "steps": [{"from_charge": -1, "to_charge": 0, "G₀W₀'s_level_with_the_atoms_held_eV": 1.87, "r²SCAN's_relaxation_energy_eV": 2.25, "change_in_a_larger_supercell_eV": -0.36}]}}}}, "HSE06": {"method": {"name": "HSE06 supercell at one k-point, with the atoms relaxed from where r²SCAN left them after a search in PBEsol, and from the structures that were supplied afterwards, and corrected for its size, with r²SCAN's changes of energy in a larger supercell of 280 atoms", "program": "Our DFT code, after the semilocal runs in VASP 6.6.1, with our own scripts for the search, the relaxations and the size correction", "known_error": "As it's run here, against 9 measured levels of interstitials (all in Si or Ge), this method was 0.13 eV off on average, or 12% of the gap (28% at worst), where guessing mid-gap is 26% off. Any that it didn't find in the gap (2) count as at its edge. That missed our pass mark, since it lacked over a fifth of the levels. It gave no value for 1 more. The tests of the method as it's run here weren't blind: the calculation, and our rules for which values count, were refined after results on those cases had been seen, though nothing was fitted to them."}, "values": {"host_band_gap_eV": 5.3, "stable_charges": [1, 0, -1], "transition_levels": [{"charges": "+1/0", "above_valence_band_eV": 1.18, "below_conduction_band_eV": 4.11}, {"charges": "0/-1", "above_valence_band_eV": 3.45, "below_conduction_band_eV": 1.85}]}}, "DD-RSH-CAM": {"method": {"name": "DD-RSH-CAM supercell at one k-point, with the atoms relaxed from where r²SCAN left them after a search in PBEsol, and from the structures that were supplied afterwards, and corrected for its size, with r²SCAN's changes of energy in a larger supercell of 280 atoms", "program": "Our DFT code, after the semilocal runs in VASP 6.6.1, with our own scripts for the search, the relaxations and the size correction", "known_error": "As it's run here, against 9 measured levels of interstitials (all in Si or Ge), this method was 0.23 eV off on average, or 20% of the gap (54% at worst), and mostly too high, where guessing mid-gap is 26% off. Any that it didn't find in the gap (2) count as at its edge. That missed our pass mark, since it lacked over a fifth of the levels. It gave no value for 1 more. The tests of the method as it's run here weren't blind: the calculation, and our rules for which values count, were refined after results on those cases had been seen, though nothing was fitted to them."}, "values": {"host_band_gap_eV": 5.56, "stable_charges": [1, 0, -1], "transition_levels": [{"charges": "+1/0", "above_valence_band_eV": 1.38, "below_conduction_band_eV": 4.18}, {"charges": "0/-1", "above_valence_band_eV": 3.62, "below_conduction_band_eV": 1.94}]}}}, "agreement": "The functionals r²SCAN, HSE06 and DD-RSH-CAM agree that this defect can turn positive (a donor level) or negative (an acceptor level), and that it is stable at a charge of +1, 0 and −1. A level counts here however deep it is, and needn't dope the crystal. Further charges may be stable in r²SCAN. Of the levels that can be compared, (+1/0) differs most: r²SCAN, HSE06 and DD-RSH-CAM put it 23%, 22% and 25% of the way up their gaps, and differ by 3% of the gap. These results aren't independent: they share the structures that were supplied, the hybrids otherwise start from r²SCAN's structures and spins, or from each other's, and try no other charge, and r²SCAN takes HSE06's band edges.", "formation_energy_from_the_elements_in_mid_gap": {"about": "The guest comes from its element at 0 K, and any atom that it replaces returns to its own, so no compound limits their chemical potentials. The Fermi level is in the middle of HSE06's gap, and each method has its own lowest charge there. The elements have r²SCAN's structures and magnetic orders in each method, but for weak moments and moves worth under 0.05 eV, and any change that r²SCAN found in a larger supercell is added in each. Unless it's noted otherwise, the r²SCAN and rev-vdW-DF2 values are VASP's, shifted by our DFT code's difference from it on single points in r²SCAN. The HSE06 value comes from the same code and supercells as its levels, with no dispersion forces. The rev-vdW-DF2 value comes from single points in VASP on r²SCAN's structures and spins, at each charge within 0.5 eV of the lowest in r²SCAN. HSE06's and rev-vdW-DF2's formation energies haven't been checked against measurements.", "r²SCAN": {"program": "VASP, shifted towards our DFT code", "charge": 0, "energy_eV": 13.81}, "HSE06": {"program": "our DFT code", "charge": 0, "energy_eV": 13.5, "by_charge_with_fermi_level_at_valence_band_top_eV": {"+1": 12.31, "0": 13.5, "−1": 16.95}}, "rev-vdW-DF2": {"program": "VASP, shifted towards our DFT code", "charge": 0, "energy_eV": 13.86}, "agreement": {"on_the_sign": "they agree", "spread_eV": 0.36, "spread_as_percent_of_the_mean_size": 3}}, "explaining_quantities": {"about": "These are for the first supercell, and the charges that came out stable, except those whose energy is only an estimate. Each functional relaxes from the last one's structure, and stops once it's predicted to gain under 8 meV more (16 in r²SCAN, after its first step), so distances may be a few hundredths of an Å off its own minimum, or still the last one's. One k-point can split bonds that should be equal, by as much as 6% for a soft centre in a narrow gap, and so a splitting of that size doesn't show a real distortion. A guest's move off its site may be false too. Orbitals are Kohn–Sham ones at the supercell's one k-point, which misses the band edges, and count from that functional's own valence-band top with no correction for the cell's charge, so they aren't transition levels. The nearest atoms needn't all be bonded.", "host_band_edges_on_r²SCAN's_structure_with_the_mean_potentials_aligned": {"r²SCAN": {"valence_band_top_eV": 0.0, "conduction_band_bottom_eV": 4.33}, "HSE06": {"valence_band_top_eV": -0.6, "conduction_band_bottom_eV": 4.7}}, "host_static_permittivity_in_r²SCAN_principal_values": [5.8, 5.8, 5.8], "r²SCAN": {"moments_and_shares": "within VASP's atomic spheres", "by_charge": {"+2": {"is_settled": false, "nearest_atoms_Å": {"C": [1.7, 1.7, 1.73, 1.75]}, "largest_move_of_a_host_atom_Å": 1.81, "the_cell's_moment_μB": 1, "moment_on_the_guest_μB": 0.0, "highest_filled_orbital": {"eV": -0.39, "percent_on_the_guest": 0}, "lowest_empty_orbital": {"eV": 0.67, "percent_on_the_guest": 0}}, "+1": {"nearest_atoms_Å": {"C": [1.7, 1.71, 1.73, 1.83, 1.92]}, "largest_move_of_a_host_atom_Å": 2.21, "the_cell's_moment_μB": 0, "highest_filled_orbital": {"eV": -0.05, "percent_on_the_guest": 0}, "lowest_empty_orbital": {"eV": 1.22, "percent_on_the_guest": 0}}, "0": {"no_atom_moved_in_this_functional": true, "nearest_atoms_Å": {"C": [1.71, 1.71, 1.72, 1.85, 1.91]}, "largest_move_of_a_host_atom_Å": 2.22, "the_cell's_moment_μB": 1, "moment_on_the_guest_μB": 0.0, "highest_filled_orbital": {"eV": 1.28, "percent_on_the_guest": 0}, "lowest_empty_orbital": {"eV": 3.7, "percent_on_the_guest": 0}}, "-1": {"nearest_atoms_Å": {"C": [1.81, 1.81, 1.83, 1.85, 1.85, 2.2]}, "largest_move_of_a_host_atom_Å": 2.14, "the_cell's_moment_μB": 0, "highest_filled_orbital": {"eV": 1.02, "percent_on_the_guest": 3}, "lowest_empty_orbital": {"eV": 4.91, "percent_on_the_guest": 6}}}}, "HSE06": {"moments_and_shares": "Hirshfeld's and Voronoi's, in our DFT code", "by_charge": {"+1": {"nearest_atoms_Å": {"C": [1.71, 1.72, 1.74, 1.84, 1.92]}, "largest_move_of_a_host_atom_Å": 2.2, "the_cell's_moment_μB": 0, "highest_filled_orbital": {"eV": -0.04, "percent_on_the_guest": 8}, "lowest_empty_orbital": {"eV": 2.04, "percent_on_the_guest": 0}}, "0": {"nearest_atoms_Å": {"C": [1.72, 1.72, 1.73, 1.86, 1.91]}, "largest_move_of_a_host_atom_Å": 2.23, "the_cell's_moment_μB": 1, "moment_on_the_guest_μB": 0.01, "highest_filled_orbital": {"eV": 1.37, "percent_on_the_guest": 0}, "lowest_empty_orbital": {"eV": 4.46, "percent_on_the_guest": 1}}, "-1": {"nearest_atoms_Å": {"C": [1.82, 1.82, 1.84, 1.85, 1.85, 2.2]}, "largest_move_of_a_host_atom_Å": 2.14, "the_cell's_moment_μB": 0, "highest_filled_orbital": {"eV": 1.07, "percent_on_the_guest": 6}, "lowest_empty_orbital": {"eV": 5.87, "percent_on_the_guest": 4}}}}, "DD-RSH-CAM": {"moments_and_shares": "Hirshfeld's and Voronoi's, in our DFT code", "by_charge": {"+1": {"nearest_atoms_Å": {"C": [1.71, 1.71, 1.74, 1.84, 1.92]}, "largest_move_of_a_host_atom_Å": 2.2, "the_cell's_moment_μB": 0, "highest_filled_orbital": {"eV": -0.07, "percent_on_the_guest": 8}, "lowest_empty_orbital": {"eV": 2.45, "percent_on_the_guest": 0}}, "0": {"nearest_atoms_Å": {"C": [1.72, 1.72, 1.72, 1.86, 1.91]}, "largest_move_of_a_host_atom_Å": 2.23, "the_cell's_moment_μB": 1, "moment_on_the_guest_μB": 0.01, "highest_filled_orbital": {"eV": 1.33, "percent_on_the_guest": 0}, "lowest_empty_orbital": {"eV": 4.84, "percent_on_the_guest": 1}}, "-1": {"nearest_atoms_Å": {"C": [1.82, 1.82, 1.83, 1.85, 1.85, 2.2]}, "largest_move_of_a_host_atom_Å": 2.14, "the_cell's_moment_μB": 0, "highest_filled_orbital": {"eV": 1.08, "percent_on_the_guest": 6}, "lowest_empty_orbital": {"eV": 6.16, "percent_on_the_guest": 4}}}}}, "structure": {"host": {"relaxed_in": "r²SCAN", "relaxed_by": "our DFT code", "origin_choice": 2, "cell": {"a": 3.56}, "sites": [["C", "8a", 0.125, 0.125, 0.125]], "starting_structure": "a measured one from the Crystallography Open Database"}, "defect_in_r²SCAN": {"supercell_vectors_Å": [[7.119, -7.119, 0.0], [7.119, 0.0, 7.119], [0.0, -7.119, 7.119]], "the_16_nearest_atoms_from_the_guest_by_charge_Å": {"+2, not settled": [["C", -0.98, 0.93, -1.03], ["C", -0.98, -1.04, 0.93], ["C", 0.96, -1.01, -1.01], ["C", 1.24, 0.86, 0.87], ["C", -0.62, 1.59, 1.59], ["C", 0.0, 1.74, -1.88], ["C", 0.01, -1.88, 1.74], ["C", 0.65, 1.76, 1.76], ["C", -1.79, -0.07, -1.87], ["C", -1.79, -1.87, -0.07], ["C", -1.9, -0.14, 1.75], ["C", -1.9, 1.75, -0.14], ["C", 1.81, -0.07, -1.87], ["C", 1.81, -1.87, -0.07], ["C", 1.93, 1.75, -0.12], ["C", 1.93, -0.12, 1.75]], "+1": [["C", -0.95, 0.8, -1.17], ["C", -0.95, -1.17, 0.8], ["C", 1.38, 0.73, 0.75], ["C", 0.96, -1.1, -1.1], ["C", -0.54, 1.31, 1.3], ["C", 0.69, 1.61, 1.62], ["C", -1.87, -0.28, 1.64], ["C", -1.87, 1.64, -0.28], ["C", 0.05, 1.61, -2.0], ["C", 0.05, -2.0, 1.61], ["C", 2.0, 1.63, -0.24], ["C", 2.0, -0.25, 1.63], ["C", -1.74, -0.19, -1.99], ["C", -1.74, -1.99, -0.19], ["C", 1.84, -0.19, -1.97], ["C", 1.84, -1.98, -0.19]], "0": [["C", -0.95, 0.78, -1.19], ["C", -0.95, -1.19, 0.78], ["C", 1.39, 0.71, 0.72], ["C", 0.97, -1.12, -1.12], ["C", -0.54, 1.29, 1.3], ["C", 0.72, 1.58, 1.58], ["C", -1.88, 1.62, -0.3], ["C", -1.88, -0.3, 1.62], ["C", 0.05, 1.59, -2.02], ["C", 0.05, -2.02, 1.59], ["C", 2.01, 1.59, -0.27], ["C", 2.01, -0.27, 1.59], ["C", -1.74, -0.22, -2.01], ["C", -1.74, -2.02, -0.22], ["C", 1.85, -0.21, -2.0], ["C", 1.85, -2.0, -0.21]], "-1": [["C", 1.19, -0.73, -1.15], ["C", 1.19, 1.15, 0.73], ["C", -0.69, 1.2, -1.2], ["C", -1.22, -1.26, -0.57], ["C", -1.22, 0.57, 1.26], ["C", 0.36, -1.54, 1.54], ["C", -1.82, -1.5, 0.59], ["C", -1.82, -0.59, 1.5], ["C", 2.07, 0.24, 1.58], ["C", 2.07, -1.58, -0.24], ["C", 0.31, -1.58, -2.07], ["C", 0.31, 2.07, 1.58], ["C", -1.54, 0.31, -2.11], ["C", -1.54, 2.11, -0.31], ["C", -2.38, 1.25, 0.58], ["C", -2.38, -0.58, -1.25]]}}}, "notes": {"on all the methods": ["Charges from +3 to −3 were calculated, in a supercell of 128 atoms whose images lie 10.1 Å apart. There, at one mean-value k-point, away from Γ, VASP relaxed 181 defect structures with PBEsol, and then, with r²SCAN, the best at each charge that the defect held. A relaxation stops, often at its first step in the second functional, once it is predicted to gain under 4 meV more in the first or 8 meV in the second (16 after its first step), and that gain is counted. One that runs out of steps may have up to 50 meV left. The size correction (after Kumagai and Oba) uses a static permittivity of 5.8. Of the structures in PBEsol, 132 began from random places, at charges of +3, +2, +1, 0, −1 and −2, and two of these came to no usable end. An earlier best structure at each such charge was also relaxed further in PBEsol, towards a tolerance of 0.2 meV. Where PBEsol left other forms near the best there, the lowest few were relaxed in r²SCAN too. Last, five in PBEsol began from the best structure of a nearby charge. That stage, with its finds carried to nearby charges, lowered the first supercell's own state by 4.33 eV at +3, 4.52 eV at +2, 5.23 eV at +1, 5.92 eV at 0, 5.09 eV at −1, 1.36 eV at −2 and 2.36 eV at −3. After all that, four more structures were supplied, since other runs of ours suggested a lower state or a further stable charge. At +2, +1, 0 and −1 there were four that we had reached by relaxations, at this charge or others, from a structure that our searches by DFT had found for another guest in this crystal. Each was relaxed in r²SCAN in the first supercell and, if it was sound there, in the larger one, which decides. That lowered r²SCAN's own state by 0.71 eV at +2, 0.80 eV at +1, 1.20 eV at 0 and 1.77 eV at −1. Each form that we had reached so was also tried in PBEsol at any nearby charge where it seemed promising, and only the best were supplied.", "But for what was supplied, only its likeliest places and some random ones were calculated, so a lower one may have been missed.", "A guest that takes a host atom's site, and leaves that atom between the others, can count as this defect too, but the search often misses such forms. The values aren't compared with those of the two as separate defects, which may cost less.", "At a charge of −1 the larger supercell changed the energy by far more than is usual, so the two cells may have relaxed to different structures, and the energies and levels there are less sure.", "Only the nearest neighbours are listed, so longer bonds may be left out.", "Every value leaves out spin–orbit coupling, which in r²SCAN hardly changes the host's gap.", "The host was relaxed with its symmetry kept. On a coarser k-mesh that both codes took, VASP's gap with the supercell's PAW files differs from our DFT code's in HSE06 by −0.018 eV (−0.3%), and in DD-RSH-CAM by −0.009 eV (−0.2%).", "DD-RSH-CAM's share of exact exchange comes from the electronic permittivity in r²SCAN, and wasn't made self-consistent. Fitted to the screening in the random-phase approximation on r²SCAN's bands, its inverse range is 1.68 Å⁻¹.", "The search can still miss a lower structure. In 91 settled defects of a random sample, twelve further random starting structures at each charge that they held lowered the least energy at some Fermi level by over 0.1 eV in 11, in r²SCAN's first supercell. The median of those falls was 0.4 eV (17% of the gap), and the largest 1.9 eV. Counting unstable charges too, 27 of 424 states fell by over 0.1 eV. This record's search had one more round than was tested there, and how often that still misses a structure wasn't measured.", "To scale any error here, 0.1 eV is 1.9% of this crystal's gap in HSE06. The tests and other runs of ours that the methods' notes cite mostly used earlier builds of the programs."], "on r²SCAN": ["Aligned by the mean electrostatic potential, HSE06's valence-band top lies 0.60 eV below r²SCAN's, and its conduction-band bottom 0.38 eV above r²SCAN's, whose gap is 4.33 eV with the supercell's settings. Unless it is said below, a deep level stays put while those edges move, so its depth changes by that edge's shift.", "With r²SCAN, VASP also relaxed the states that are stable or nearly so in a larger supercell, of 280 atoms whose images lie 12.8 Å apart, and corrected them likewise. That changed their energies by −0.31 eV at +2, −0.29 eV at +1, −0.44 eV at 0 and −0.80 eV at −1. The results include those changes, while the structures and the relaxation that follows a capture are the first cell's. Any other charge takes the change of the nearest one that was repeated. Counting from the valence-band top, the first cell alone gave (+1/0) at 1.37 eV; (0/−1) at 3.99 eV. Not all of that is settled. A still larger cell might move (+1/0), (0/−1) and the formation energy by up to as much again, either way.", "At a charge of −1, it has 6 C at 1.81 to 2.20 Å, and one C atom has moved 2.1 Å away from it. At a charge of 0, with one unpaired electron and 60% of the atoms' spin on one C, it has 5 C at 1.71 to 1.91 Å, and one C atom has moved 2.2 Å away from it. At a charge of +1, it has 5 C at 1.70 to 1.92 Å, and one C atom has moved 2.2 Å away from it. At a charge of +2, with one unpaired electron and 56% of the atoms' spin on one C, it has 4 C at 1.70 to 1.75 Å, and one C atom has moved 1.8 Å away from it.", "At a charge of −1 the defect can capture a hole from the valence-band top, which frees 3.63 eV. Its luminescence isn't settled, since in one parabola the forces would account for under half of the relaxation within the cell (as where a bond forms or breaks, or more rarely where one k-point sets the two states' unlike orientations apart in energy). The atoms then move, by 5.6 amu^½ Å in mass-weighted distance. Any error in HSE06's gap passes into these energies. So this capture's relaxation may include a step from one well to another, which one pair of parabolas doesn't describe, and no phonon energy, Huang–Rhys factor, barrier or width is given.", "At a charge of +2 the last hole lies on the host, is repelled by the defect, and is bound by less than the valence-band top moves from r²SCAN to HSE06, so that charge isn't counted. Whether a charge more positive than +1 is stable isn't known, since that turns on an energy that this method can't give.", "These numbers aren't settled, and are only for information. With the Fermi level at the valence-band top, the formation energy came out at 14.49 eV at a charge of +3 and 12.59 eV at +2. Counted from the valence-band top, the runs put the level (+2/+1) at 0.00 eV.", "With the Fermi level at the valence-band top, the formation energy is 28.45 eV at a charge of −2 and 35.53 eV at −3. By these runs those charges are never stable, and in a larger cell the defect may not keep them.", "HSE06 often makes so wide a gap too narrow, by a few tenths of an eV or, in the widest, by over 2 eV, so levels may lie further from one edge or both than is given, and one just inside the true gap may be missed. The edges' error also passes into the formation energies of charged states, and of those with a shallow or localised carrier.", "The chemical potentials rest on energies at 0 K in r²SCAN, by our DFT code, of the elements, the host and any competing phases, each relaxed within its symmetry and searched for lower magnetic states in small cells. Those phases were picked from lists of known and predicted crystals by earlier calculations and learned potentials' estimates, so one may have been missed. Unmeasured cells that seem to be only the host with a little of the guest weren't counted.", "At a charge of +2, +1, 0 and −1 it has in effect taken one C's site in the first supercell, so the atom without a site is the host's."], "on HSE06": ["Our DFT code then relaxed the perfect cell and eleven of the defect's structures in HSE06, on the same lattice. The perfect cell's atoms hardly moved. The valence-band top is the perfect cell's highest level, moved by HSE06's step from its k-point to the true top, and the gap of 5.3 eV is HSE06's by our DFT code.", "At each structure's end our DFT code searched for a lower electronic state, with the net spin free. The atoms were held in that search, so it can miss a state that is lower only once they have moved. For the states that count it found none more than 0.03 eV lower.", "Last, this hybrid relaxed the defect straight from each supplied structure. At +2, +1, 0 and −1 that gave the state that counts, whose gain on relaxing is from there.", "With r²SCAN, VASP also relaxed the states that are stable or nearly so in a larger supercell, of 280 atoms whose images lie 12.8 Å apart, and corrected them likewise. That changed their energies by −0.31 eV at +2, −0.29 eV at +1, −0.44 eV at 0 and −0.80 eV at −1. HSE06 wasn't run in that cell, and its energies at those charges are given the same changes. A still larger cell might move a level by up to as much again, either way. Any other charge takes the change of the nearest one that was repeated.", "As the Fermi level rises through the gap, the defect's charge goes from +1 to 0, then −1. (+1/0) lies 1.18 eV above the valence-band top and 4.11 eV below the conduction-band bottom. (0/−1) lies 3.45 eV above the valence-band top and 1.85 eV below the conduction-band bottom.", "Counting from the valence-band top, the study from r²SCAN's energies, in the same gap, has (+2/+1) at 0.00 eV; (+1/0) at 1.22 eV; (0/−1) at 3.63 eV. Not all of that study's levels are settled.", "At a charge of −1, it has 6 C at 1.82 to 2.20 Å, and one C atom has moved 2.1 Å away from it. At a charge of 0, with one unpaired electron and 47% of the atoms' spin on one C, it has 5 C at 1.72 to 1.91 Å, and one C atom has moved 2.2 Å away from it. At a charge of +1, it has 5 C at 1.71 to 1.92 Å, and one C atom has moved 2.2 Å away from it.", "The defect's own relaxation in HSE06 gained 0.05 eV at +3, 0.01 eV at +2, 0.01 eV at +1, 0.01 eV at 0, 0.01 eV at −1, 0.02 eV at −2 and 0.01 eV at −3.", "At a charge of −1 the defect can capture a hole from the valence-band top, which frees 3.45 eV. Its luminescence isn't settled, since in one parabola the forces would account for under half of the relaxation within the cell (as where a bond forms or breaks, or more rarely where one k-point sets the two states' unlike orientations apart in energy). The atoms then move, by 5.6 amu^½ Å in mass-weighted distance. Any error in HSE06's gap passes into these energies. So this capture's relaxation may include a step from one well to another, which one pair of parabolas doesn't describe, and no phonon energy, Huang–Rhys factor, barrier or width is given.", "HSE06 often makes so wide a gap too narrow, by a few tenths of an eV or, in the widest, by over 2 eV, so levels may lie further from one edge or both than is given, and one just inside the true gap may be missed.", "At a charge of +1, 0 and −1 it has in effect taken one C's site in the first supercell, so the atom without a site is the host's."], "on DD-RSH-CAM": ["Our DFT code then relaxed the perfect cell and eleven of the defect's structures in DD-RSH-CAM, on the same lattice. The perfect cell's atoms hardly moved. The valence-band top is the perfect cell's highest level, moved by DD-RSH-CAM's step from its k-point to the true top, and the gap of 5.6 eV is DD-RSH-CAM's by our DFT code. DD-RSH-CAM's share of exact exchange falls from 100% at short range to 17% at long range, which is the inverse of the crystal's electronic permittivity, and is half way between at 0.3 Å.", "At each structure's end our DFT code searched for a lower electronic state, with the net spin free. The atoms were held in that search, so it can miss a state that is lower only once they have moved. For the states that count it found none more than 0.03 eV lower.", "Last, this hybrid relaxed the defect straight from each supplied structure. At +2, +1, 0 and −1 that gave the state that counts, whose gain on relaxing is from there.", "With r²SCAN, VASP also relaxed the states that are stable or nearly so in a larger supercell, of 280 atoms whose images lie 12.8 Å apart, and corrected them likewise. That changed their energies by −0.31 eV at +2, −0.29 eV at +1, −0.44 eV at 0 and −0.80 eV at −1. DD-RSH-CAM wasn't run in that cell, and its energies at those charges are given the same changes. A still larger cell might move a level by up to as much again, either way. Any other charge takes the change of the nearest one that was repeated.", "As the Fermi level rises through the gap, the defect's charge goes from +1 to 0, then −1. (+1/0) lies 1.38 eV above the valence-band top and 4.18 eV below the conduction-band bottom. (0/−1) lies 3.62 eV above the valence-band top and 1.94 eV below the conduction-band bottom.", "Counting from the valence-band top, the study from r²SCAN's energies, in HSE06's gap of 5.3 eV, has (+2/+1) at 0.00 eV; (+1/0) at 1.22 eV; (0/−1) at 3.63 eV. That puts (+2/+1) 5.30 eV, (+1/0) 4.08 eV and (0/−1) 1.67 eV below HSE06's conduction-band bottom. Not all of that study's levels are settled.", "At a charge of −1, it has 6 C at 1.82 to 2.20 Å, and one C atom has moved 2.1 Å away from it. At a charge of 0, with one unpaired electron and 47% of the atoms' spin on one C, it has 5 C at 1.72 to 1.91 Å, and one C atom has moved 2.2 Å away from it. At a charge of +1, it has 5 C at 1.71 to 1.92 Å, and one C atom has moved 2.2 Å away from it.", "The defect's own relaxation in DD-RSH-CAM gained 0.05 eV at +3, 0.01 eV at +2, 0.01 eV at +1, 0.00 eV at 0, 0.01 eV at −1, 0.01 eV at −2 and 0.01 eV at −3.", "At a charge of −1 the defect can capture a hole from the valence-band top, which frees 3.62 eV. Its luminescence isn't settled, since in one parabola the forces would account for under half of the relaxation within the cell (as where a bond forms or breaks, or more rarely where one k-point sets the two states' unlike orientations apart in energy). The atoms then move, by 5.6 amu^½ Å in mass-weighted distance. Any error in DD-RSH-CAM's gap passes into these energies. So this capture's relaxation may include a step from one well to another, which one pair of parabolas doesn't describe, and no phonon energy, Huang–Rhys factor, barrier or width is given.", "At a charge of +1, 0 and −1 it has in effect taken one C's site in the first supercell, so the atom without a site is the host's."]}, "run_times": ["HSE06 single point, with a search for lower states, in our DFT code (128 atoms): 159 s on 8 vCPUs (AMD EPYC).", "HSE06 relaxation, with a search for lower states, in our DFT code (128 atoms): 114 s on 8 vCPUs (AMD EPYC).", "HSE06 band edges of the host in our DFT code (2 atoms): 4 s on 16 vCPUs (AMD EPYC).", "HSE06 relaxation, with a search for lower states, in our DFT code, 7 runs (129 atoms): 12 to 24 s each on one H200.", "DD-RSH-CAM single point, with a search for lower states, in our DFT code (128 atoms): 202 s on 8 vCPUs (AMD EPYC).", "DD-RSH-CAM relaxation, with a search for lower states, in our DFT code (128 atoms): 118 s on 8 vCPUs (AMD EPYC).", "DD-RSH-CAM band edges of the host in our DFT code (2 atoms): 6 s on 16 vCPUs (AMD EPYC).", "DD-RSH-CAM relaxation, with a search for lower states, in our DFT code, 7 runs (129 atoms): 16 to 20 s each on one H200.", "HSE06 relaxation, with a search for lower states, in our DFT code, 5 runs (129 atoms): 14 to 28 s each on one H100.", "HSE06 single point, with a search for lower states, in our DFT code (129 atoms): 20 s on one H100.", "DD-RSH-CAM relaxation, with a search for lower states, in our DFT code, 5 runs (129 atoms): 17 to 28 s each on one H100.", "DD-RSH-CAM single point, with a search for lower states, in our DFT code (129 atoms): 33 s on one H100.", "HSE06 single point of a reference in our DFT code (4 atoms): 16 s on 8 vCPUs (AMD EPYC).", "r²SCAN single point, with a search for lower states, in our DFT code, 5 runs (128 to 129 atoms): 28 to 94 s each on 8 vCPUs (AMD EPYC, AMD EPYC 9755, Intel Xeon).", "r²SCAN single point of a reference in our DFT code (4 atoms): 3 s on 8 vCPUs (AMD EPYC).", "G₀W₀ of the host in our DFT code (2 atoms): 8 s on 16 vCPUs (AMD EPYC).", "G₀W₀ of a doped supercell in our DFT code, 2 runs (129 atoms): 80 to 84 s each on 16 vCPUs (AMD EPYC 9755)."]}